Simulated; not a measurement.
{"formula": "CaPd3Ti4O12", "space_group": "Im-3", "property": "surface energy and band edges", "of": {"face": "(2 1 1)", "terminations": ["O, with O at 0.52 Å and CaPdTi2 at 0.71 Å beneath it as cut", "O, with O at 0.71 Å, O at 0.90 Å and O at 1.09 Å beneath it as cut"]}, "method": {"name": "r²SCAN on a slab", "program": "dft"}, "notes": ["The cut isn't flat, but goes round some atoms.", "The cut breaks 11.6 Ti–O (1.98 Å), 8.7 Ca–O (2.58 Å) and 2.9 Pd–O (2.04 Å) bonds per nm², besides 8.7 Pd–O (2.86 Å) contacts, for the two new faces together.", "The slab's two sides differ, so its energy and stress are their means, and any pair of numbers is in the order of the terminations.", "The slab is bare and stoichiometric. A learned potential (PET-OMat) chose its cut.", "The remaining notes are on the crystal's structure and ground state.", "The measured crystal that matches it was made under high pressure, and may be only metastable at normal pressure."], "caution": "Some of these results are doubtful; see the notes after them.", "structure": {"cell": {"a": 7.494}, "sites": [["Ca", "2a", 0, 0, 0], ["Pd", "6b", 0, 0.5, 0.5], ["Ti", "8c", 0.25, 0.25, 0.25], ["O", "24g", 0, 0.179, 0.2947]], "relaxed_in": "r²SCAN", "starting_structure": "a measured one from the Crystallography Open Database", "slab": {"atoms": 120, "thickness_A": 18.4, "surface_cell": {"a": 6.49, "b": 10.6, "gamma": 90.0}}}, "values": {"mean_surface_energy_J_per_m2": null, "ionisation_energy_eV": null, "electron_affinity_eV": null}, "ground_state": {"method": "r²SCAN", "program": "dft", "energy_above_hull_meV_per_atom": 80, "magnetic_order": "none"}, "notes_on_the_results": {"notes": ["As cut, the slab has an electric field inside, from a polar cut or from charge that passes between its sides, and it wasn't relaxed. Another termination of this face needn't have one. Such a field tilts a slab's levels, and makes its energy depend on its thickness. So its figures are unreliable, and none is given as a value.", "The remaining notes are on the crystal's structure and ground state.", "In our tests on compounds of Rh, Ir, Pd, Pt or Au with oxygen or a halogen, so narrow a gap in r²SCAN was typically 45 to 65% narrower than HSE06's, which may itself be too wide."], "on_the_method": {"known_error": "None applies, since it gives no value."}}, "run_times": {"this_property": ["The learned potential PET-OMat, first guess at the structure, which DFT may not use (20 atoms): 7 s on 4 vCPUs (Intel Xeon).", "The learned potential PET-OMat, screening and relaxations of candidate slabs, 5 runs: from 95 s (at most 128 atoms, 1 face) to 8.7 min (at most 128 atoms, 7 faces) on 16 vCPUs (AMD EPYC), summing to 22 min.", "r²SCAN single point, 22 runs: from 21 s (20 atoms, 165 k-points) to 29 min (160 atoms, 64 k-points, cell with vacuum) on 16 vCPUs, summing to 1.8 h.", "r²SCAN single point, 4 runs: from 33 s (20 atoms, 144 k-points) to 48 s (20 atoms, 240 k-points) on 4 vCPUs, summing to 2.7 min.", "r²SCAN relaxation in a fixed cell, 6 runs (cell with vacuum): from 36 s (40 atoms, 16 k-points, 6 steps) to 4.5 min (160 atoms, 9 k-points, 7 steps) on 16 vCPUs (AMD EPYC), summing to 13 min.", "r²SCAN single point with band energies, 3 runs (cell with vacuum): from 52 s (60 atoms, 25 k-points, bands at 13 k-points) to 4.8 min (160 atoms, 16 k-points, bands at 15 k-points) on 16 vCPUs (AMD EPYC), summing to 9.4 min.", "r²SCAN single point with band energies (20 atoms, 5×5×5 k-mesh, bands at 1 k-point): 9 s on 4 vCPUs (AMD EPYC).", "HSE06 single point with band energies (20 atoms, 5×5×5 k-mesh, bands at 2 k-points): 36 s on 16 vCPUs (AMD EPYC).", "HSE06 single point, 2 runs (9 k-points, cell with vacuum): 73 s (40 atoms) and 7.8 min (100 atoms) on 16 vCPUs.", "Together these used 42 vCPU-hours.", "These runs were for 6 cuts of its faces together."]}}